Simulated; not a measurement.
{"formula": "Pt2VAl", "space_group": "P4/mmm", "property": "magnetic ordering temperature, exchange couplings and magnons", "method": {"name": "r²SCAN linear response, with a classical Monte Carlo", "program": "The DFT code and UppASD 6.0.2"}, "notes": ["The spins are turned slightly, with all the electrons free to relax, and the energy is mapped on E = −Σ J e·e over pairs of unit vectors, so a positive J favours parallel spins.", "The Curie–Weiss temperature is much rougher than an ordering temperature, and can have the wrong sign where couplings compete.", "A coupling's neighbours are the number of such pairs that an atom of its first site has, on average.", "The values leave out spin–orbit coupling.", "The remaining notes are on the crystal's structure and ground state.", "r²SCAN can give a metal moments that are too large, or that the real one lacks, and can choose the wrong order."], "caution": "Some of these results are doubtful; see the notes after them.", "values": {"neel_temperature_K": 741, "mean_field_temperature_K": 1140, "curie_weiss_temperature_K": -1190, "model_keeps_the_order": true, "magnon_bandwidth_meV": 335, "fastest_magnon_speed_km_per_s": 110, "slowest_magnon_speed_km_per_s": 67, "mean_spins_with_what_they_induce_μB": {"V": 2.09}, "chief_couplings": [{"pair": "V–V", "distance_Å": 2.82, "neighbours": 4, "spins": "opposed", "J_meV": -70.1}, {"pair": "V–V", "distance_Å": 3.99, "neighbours": 4, "spins": "parallel", "J_meV": -10.8}, {"pair": "V–V", "distance_Å": 5.64, "neighbours": 4, "spins": "parallel", "J_meV": 8.6}, {"pair": "V–V", "distance_Å": 7.81, "neighbours": 8, "spins": "opposed", "J_meV": -1.6}]}, "structure": {"cell": {"a": 2.818, "c": 7.279}, "sites": [["Pt", "2g", 0, 0, 0.2686], ["V", "1c", 0.5, 0.5, 0], ["Al", "1d", 0.5, 0.5, 0.5]], "relaxed_in": "r²SCAN", "starting_structure": "a calculated one from the Alexandria database"}, "ground_state": {"method": "r²SCAN", "program": "dft", "energy_above_hull_meV_per_atom": 31, "magnetic_order": "antiferromagnetic"}, "notes_on_the_results": {"notes": ["In this calculation it is a metal.", "All of one atom's couplings add up to: V +295 meV. In such a sum each counts as positive where it favours this order. The model fades them out between 12 and 24 Å, and each sum is of the faded ones, though the chief couplings are given whole. In the model, parallel spins lie 301 meV per spin above this order, with the structure held.", "In the model this order is stable against every small turn, so no spiral, canting or other order lies lower.", "The magnons are from linear spin-wave theory without anisotropy. The higher magnons would be broadened by the electrons' spin flips.", "The response is on a k-mesh of 1,183 points, with a smearing of 0.1 eV.", "A metal's distant couplings converge slowly. In our test on 142 metals of up to 16 atoms, by the force theorem, a k-mesh 1.5 times as fine, with the couplings faded out by 36 Å, changed the mean-field temperature by a median 1%. It changed those stiffnesses and magnon speeds that we would give as values by a median 3%, and one in ten by over 14%, and it reversed the order's stability against small turns in 9 of the metals."]}, "run_times": {"this_property": ["r²SCAN single point (8 atoms, 128 k-points, spin-polarised, light settings): 9 s on 4 vCPUs (Intel Xeon).", "r²SCAN single point with exchange couplings (8 atoms, 1,183 k-points, spin-polarised): 9.2 min on 4 vCPUs (Intel Xeon).", "UppASD, classical Heisenberg Monte Carlo temperature scan with the model's ground state and spin waves (2 spins and 1,014 couplings per cell, supercells of some thousands of spins): 8.8 min on 2 vCPUs (AMD EPYC).", "Together these used 55 vCPU-minutes."]}}